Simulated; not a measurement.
{"formula": "RaYbSi4N7", "space_group": "P6_3mc", "property": "Bader charges", "method": {"name": "r²SCAN, with Bader's analysis of the density", "program": "our DFT code", "known_error": "In our tests on over 100 crystals, our DFT code's and VASP's mean charges of an element differed by 0.01 e in the median, and by about 0.3 e at most, in perchlorates, where our DFT code's match a calculation with all the electrons."}, "notes": ["Sites are numbered by element in the order of the structure's list, and are given only where an element's atoms differ by 0.05 e or more.", "A Bader charge is not an oxidation state: in a salt it's usually smaller, and in an alloy it also counts how the atoms share the space.", "Our own script averages the atoms' charges, and gives any maximum of the density on a bond between two like atoms of a non-metal or metalloid to those atoms.", "The values leave out spin–orbit coupling.", "The remaining notes are on the crystal's structure and ground state.", "Nearly all the compounds of Ra from which the hull is built are copies of like elements' compounds, so a missing competing phase is likelier than usual.", "r²SCAN binds trivalent Yb too weakly, by about 0.6 eV for each Yb atom beyond its usual error, and divalent YbCl₂ by 0.4, in our tests against measurement. It also puts Yb's filled 4f levels too high, which narrows the gap of a compound of divalent Yb or closes it.", "Beside the open 4f shell of trivalent Ce, Eu or Yb, the gap in r²SCAN usually opens at the 4f levels, and was 4 to 8 times too narrow in our tests on five oxides.", "r²SCAN can choose the wrong magnetic order, or give one to a crystal that really has none."], "caution": "The crystal's structure or ground state is in some doubt; see the notes after the results.", "structure": {"cell": {"a": 6.055, "c": 9.87}, "sites": [["Ra", "2b", "1/3", "2/3", 0], ["Yb", "2b", "1/3", "2/3", 0.3741], ["Si", "2a", 0, 0, 0.4523], ["Si", "6c", 0.1743, 0.8257, 0.6844], ["N", "2a", 0, 0, 0.261], ["N", "6c", 0.1533, 0.8467, 0.5117], ["N", "6c", 0.4881, 0.5119, 0.7378]], "relaxed_in": "r²SCAN", "starting_structure": "a guess, made by putting other elements into another crystal's structure, with its cell estimated from like compounds, by learned potentials and a fit to DFT's volumes"}, "values": {"mean_charges_e": {"Ra": 1.51, "Yb": 2.07, "Si": 3.12, "N": -2.3}, "charges_of_unlike_sites_e": {"N1": -2.35, "N2": -2.29, "N3": -2.29}, "mean_basin_volumes_Å3": {"Ra": 23.6, "Yb": 12.2, "Si": 3.5, "N": 15.3}}, "ground_state": {"method": "r²SCAN", "program": "our DFT code", "energy_above_hull_meV_per_atom": 0, "magnetic_order": "antiferromagnetic"}, "notes_on_the_results": {"notes": ["The remaining notes are on the crystal's structure and ground state.", "The ground state's band edges weren't searched for again with spin–orbit coupling, so its gap with that may be too wide."]}, "run_times": {"this_property": ["Our DFT code, r²SCAN single point with Bader charges (52 atoms, 60 k-points, spin-polarised): 3.5 min on 16 vCPUs (Intel Xeon)."]}}